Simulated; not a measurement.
{"formula": "NiGa", "space_group": "Pm-3m", "property": "relaxed structure and ground state", "method": {"name": "rev-vdW-DF2", "program": "VASP 6.6.1", "in_general": "The crystal is relaxed with density functional theory in VASP, a plane-wave PAW code, using rev-vdW-DF2, a nonlocal van der Waals functional, with spin. DFT starts from a learned potential's guess (PET-MAD or PET-OMat) where that lies near the starting structure, and from the starting structure too where the guess goes far. A few collinear magnetic orders are tried wherever a moment survives, and the relaxation keeps the starting symmetry unless such an order lowers it. All this is at 0 K, for perfectly ordered crystals, without zero-point energy, spin–orbit coupling or a Hubbard U. VASP gives the energies, forces and stresses, and our own optimiser moves the atoms and the cell, with the stress corrected for the finite cutoff."}, "structure": {"cell": {"a": 2.902}, "sites": [["Ni", "1a", 0, 0, 0], ["Ga", "1b", 0.5, 0.5, 0.5]], "relaxed_in": "rev-vdW-DF2", "starting_structure": "a measured one from the Crystallography Open Database", "before_relaxation": {"space_group": "Pm-3m", "cell": {"a": 2.886}, "sites": [["Ni", "1a", 0, 0, 0], ["Ga", "1b", 0.5, 0.5, 0.5]]}}, "values": {"volume_Å3_per_atom": 12.23, "density_g_per_cm3": 8.72, "formation_energy_eV_per_atom": -0.344, "band_gap_eV": 0.0, "magnetic_order": "none"}, "measured": ["Measured at an unlisted temperature: a = 2.886 Å (Guérin and Guivarc’h, Journal of Applied Physics 66, 2122, 1989; COD 1523760). The relaxed volume is 1.7% larger."], "notes_on_the_results": {"notes": ["Relaxed NiGa: space group Pm-3m, 2 atoms in the primitive cell, 12.23 Å³ per atom, 8.72 g/cm³", "Neighbours: Ni has 8 Ga at 2.51 Å and 6 Ni at 2.90 Å. Ga has 8 Ni at 2.51 Å and 6 Ga at 2.90 Å.", "Formation energy: −0.344 eV per atom, from ferromagnetic fcc Ni (space group Fm-3m) and α-Ga (space group Cmce).", "Magnetism: no moments. No lower state came from starting with parallel spins.", "Band gap (rev-vdW-DF2): none, so it is a metal. The density of states at the Fermi level, averaged over about 0.1 eV, is 0.43 per eV per atom."]}, "run_times": {"this_calculation": ["VASP, rev-vdW-DF2 single point, 4 runs (2 atoms, light settings): from 10 s (1,458 k-points) to 17 s (1,458 k-points, spin-polarised) on 16 vCPUs, summing to 53 s.", "The learned potential PET-OMat, finite-difference Hessian to precondition DFT's relaxation, 2 runs (2 atoms): 10 to 13 s each on 4 vCPUs (AMD EPYC).", "VASP, rev-vdW-DF2 relaxation, 2 runs (2 atoms, 3 steps): 41 s (2,048 k-points) and 84 s (4,394 k-points) on 16 vCPUs.", "VASP, rev-vdW-DF2 single point with band energies (2 atoms, 2,048 k-points, bands at 176 k-points): 35 s on 16 vCPUs (AMD EPYC).", "Together these used 58 vCPU-minutes."]}}